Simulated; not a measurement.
{"formula": "FeRuO4", "space_group": "I4_1md", "property": "Bader charges", "method": {"name": "r²SCAN+U (U = 2.5 eV on Fe), with Bader's analysis of the density", "program": "our DFT code", "known_error": "In our tests on over 100 crystals, our DFT code's and VASP's mean charges of an element differed by 0.01 e in the median, and by about 0.3 e at most, in perchlorates, where our DFT code's match a calculation with all the electrons."}, "notes": ["A Bader charge is not an oxidation state: in a salt it's usually smaller, and in an alloy it also counts how the atoms share the space.", "Our own script averages the atoms' charges, and gives any maximum of the density on a bond between two like atoms of a non-metal or metalloid to those atoms.", "The remaining notes are on the crystal's structure and ground state.", "r²SCAN+U can choose the wrong magnetic order, or give one to a crystal that really has none."], "caution": "The crystal's structure or ground state is in some doubt; see the notes after the results.", "structure": {"cell": {"a": 6.468, "c": 6.033}, "sites": [["Fe", "4a", 0, 0, 0], ["Ru", "4a", 0, 0, 0.4877], ["O", "8b", 0, 0.1981, 0.2525], ["O", "8b", 0, 0.1974, 0.7339]], "relaxed_in": "r²SCAN+U (U = 2.5 eV on Fe)", "starting_structure": "a calculated one from the Alexandria database"}, "values": {"mean_charges_e": {"Fe": 1.97, "Ru": 2.17, "O": -1.03}, "mean_basin_volumes_Å3": {"Fe": 7.5, "Ru": 9.8, "O": 11.5}}, "ground_state": {"method": "r²SCAN+U", "program": "our DFT code", "energy_above_hull_meV_per_atom": 0, "magnetic_order": "antiferromagnetic"}, "notes_on_the_results": {"notes": ["The remaining notes are on the crystal's structure and ground state.", "The crystal has moments on Ru, which has no U, and in our tests on such compounds the gap in r²SCAN+U was typically a third of HSE06's.", "The ground state leaves out spin–orbit coupling, which is strong on Ru, and can change or remove the moments, and with them the order and any gap."]}, "run_times": {"this_property": ["Our DFT code, r²SCAN+U single point with Bader charges (12 atoms, 7×7×7 k-mesh, spin-polarised): 96 s on 4 vCPUs (AMD EPYC)."]}}